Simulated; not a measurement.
{"formula": "Mg6NiCoO8", "space_group": "P4/mmm", "property": "refractive index and optical absorption", "method": {"name": "r²SCAN+U by independent particles, moved to HSE06's gap, without excitons, local fields, phonons or spin–orbit coupling", "program": "dft", "known_error": "We have no test on magnets, and in our tests on 54 other crystals with direct gaps over 1.2 eV, it missed the refractive index measured below the gap by 3% on average."}, "notes": ["In a magnet one shift for all transitions is crude, and those within an ion's own shell, which colour many such crystals, are missing. Its magnetic order, with its orbitals, has less symmetry than the given structure, and so adds to any difference between polarisations. Domains, or warmth, would average that part out.", "The onsets share the error of HSE06's gap. In our tests on 44 magnetic insulators of 3d metals, HSE06 missed the measured gap, mostly an edge of absorption, by 0.7 eV on average, and was usually too wide.", "The remaining notes are on the crystal's structure and ground state.", "In our tests on oxides, the gap in r²SCAN with a U missed measured ones by 0.5 eV on average, and was about as often too wide as too narrow.", "r²SCAN+U can choose the wrong magnetic order, or give one to a crystal that really has none."], "caution": "Some of these results are doubtful; see the notes after them.", "structure": {"cell": {"a": 4.21, "c": 8.411}, "sites": [["Mg", "1a", 0, 0, 0], ["Mg", "1c", 0.5, 0.5, 0], ["Mg", "4i", 0, 0.5, 0.2516], ["Ni", "1b", 0, 0, 0.5], ["Co", "1d", 0.5, 0.5, 0.5], ["O", "2e", 0, 0.5, 0.5], ["O", "2f", 0, 0.5, 0], ["O", "2g", 0, 0, 0.2504], ["O", "2h", 0.5, 0.5, 0.2474]], "relaxed_in": "r²SCAN+U (U = 2.4 eV on Ni and 2.3 eV on Co)", "starting_structure": "a calculated one from the Materials Project"}, "values": {"refractive_index_at_long_wavelengths": 1.81, "electronic_permittivity": 3.26, "refractive_index_at_589_nm": 1.83, "refractive_index_at_589_nm_by_polarisation": {"across c": 1.84, "along c": 1.81}, "birefringence_at_long_wavelengths": 0.03, "birefringence_at_589_nm": 0.037, "abbe_number": 43, "onset_of_direct_absorption_at_1_per_μm_eV": 4.68, "onset_above_band_gap_eV": 0.23, "onset_of_direct_absorption_at_10_per_μm_eV": 5.6, "direct_absorption_at_589_nm_per_μm": 0, "efficiency_of_an_ideal_solar_cell_0.5_μm_thick_by_direct_absorption_percent": 0.0}, "ground_state": {"method": "r²SCAN+U", "program": "dft", "energy_above_hull_meV_per_atom": 5, "magnetic_order": "antiferromagnetic"}, "notes_on_the_results": {"notes": ["Every transition is moved up by 1.12 eV, which makes the least direct gap 4.52 eV, as in HSE06. The band gap in HSE06 is 4.45 eV, and without phonons nothing is absorbed between the two. The calculated cell, of 32 atoms, is nearly 16 copies of a smaller one, whose bands it folds together, so the least direct gap here may be an indirect gap of that smaller cell.", "The transition across r²SCAN+U's least direct gap is forbidden or nearly so: its Kane energy 2|p|²/m is under 0.01 eV. The first transition at that point whose mean Kane energy is 1 eV or more lies 2.60 eV higher.", "Some polarisation reaches 1 per μm at 4.67 eV, and at 5.61 eV all of them do, a spread of 0.95 eV. By axis, it is first reached at 4.67 eV across c and 4.83 eV along c.", "Up to 12 eV, the mean ε₂, smoothed by 0.1 eV, has peaks of 2.1 at 6.0 eV, 1.9 at 7.1 eV and 1.7 at 8.3 eV.", "The order of its spins splits polarisations that the given structure makes alike, so the spread of the onsets is unsure, and the birefringence may owe something to that order.", "The remaining notes are on the crystal's structure and ground state.", "Another structure of this formula, one from the Materials Project in space group P4/mmm too but with its atoms arranged differently, lies 5 meV per atom below the crystal."]}, "run_times": {"this_property": ["HSE06 single point with band energies (32 atoms, 24 k-points, bands at 6 k-points, spin-polarised): 63 s on 16 vCPUs (AMD EPYC).", "r²SCAN+U single point with independent-particle optics (32 atoms, 140 k-points, 238 bands, k·p interpolation between the k-points, spin-polarised): 2.7 min on 16 vCPUs (AMD EPYC).", "r²SCAN+U single point with independent-particle optics (32 atoms, 140 k-points, 1 k-point for the optics, 65 empty bands, spin-polarised): 83 s on 16 vCPUs (AMD EPYC).", "Together these used 82 vCPU-minutes."]}}